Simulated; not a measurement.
{"formula": "KSbIF3", "space_group": "P-1", "property": "effective masses", "method": {"name": "r²SCAN without spin–orbit coupling or phonons, as the bare bands' conductivity masses, averaged over each edge's carriers at 300 K", "program": "The DFT code and BoltzTraP2 26.3.1", "known_error": "We have no test on bands as narrow as its holes', whose masses depend strongly on the functional, and whose real carriers often hop as small polarons, while in our tests the electrons' masses of 12 semiconductors were 8% off HSE06's."}, "notes": ["A carrier's mass is the harmonic mean over directions.", "The distance to the next band is the least at one k-point, among the states within 0.1 eV of the edge.", "Spin–orbit coupling on its heavy atoms can change the masses markedly.", "Coordinates of k are in the reciprocal axes of the conventional cell.", "The remaining notes are on the crystal's structure and ground state.", "The gap of a halide in r²SCAN is typically 25 to 35% too narrow, by our tests.", "With spin–orbit coupling a gap in r²SCAN is usually too narrow, so it needn't be nearer the real one than the gap without."], "caution": "Some of these results are doubtful; see the notes after them.", "structure": {"cell": {"a": 4.441, "b": 7.738, "c": 9.194, "alpha": 109.52, "beta": 101, "gamma": 105.24}, "sites": [["K", "2i", 0.0221, 0.188, 0.3733], ["Sb", "2i", 0.2925, 0.6739, 0.2175], ["I", "2i", 0.4357, 0.2683, 0.0856], ["F", "2i", 0.2264, 0.2353, 0.6865], ["F", "2i", 0.2914, 0.6367, 0.4204], ["F", "2i", 0.3895, 0.9589, 0.3247]], "relaxed_in": "r²SCAN", "starting_structure": "a calculated one from the Alexandria database"}, "values": {"electron_mass_mₑ": 1.2, "electron_masses_by_direction_mₑ": {"at 15° from a": 0.76, "at 6° from b": 1.3, "at 8° from the normal to the ab plane": 2.0}, "electron_density_of_states_mass_mₑ": 1.9, "effective_density_of_conduction_states_at_300_K_per_cm3": 6.7e+19, "conduction_bottom_at": "near k = (−0.29, 0.2, 0.23)", "distance_to_the_next_conduction_band_eV": 0.1, "hole_mass_mₑ": 3.6, "hole_masses_by_direction_mₑ": {"at 10° from a": 2.4, "at 8° from [110]": 2.6, "normal to the ab plane": 26}, "hole_density_of_states_mass_mₑ": 6.3, "effective_density_of_valence_states_at_300_K_per_cm3": 4e+20, "valence_top_at": "near k = (0.2, −0.17, 0.38)", "distance_to_the_next_valence_band_eV": 0.01}, "ground_state": {"method": "r²SCAN", "program": "dft", "energy_above_hull_meV_per_atom": 0, "magnetic_order": "none"}, "notes_on_the_results": {"notes": ["HSE06 puts the conduction bottom at zone-boundary point k = (0, 0.5, −0.5), so the electrons' masses may differ from these.", "A check of the slopes at some points suggests that the interpolation makes the holes about 10% too heavy."]}, "run_times": {"this_property": ["r²SCAN single point with band energies, 5 runs (12 atoms, 45 k-points): from 14 s (bands at 122 k-points) to 18 s (bands at 320 k-points) on 16 vCPUs (Intel Xeon), summing to 85 s.", "r²SCAN single point with band energies (12 atoms, 45 k-points, bands at 2 k-points): 16 s on 4 vCPUs (Intel Xeon).", "BoltzTraP2, band interpolation and Boltzmann transport (12 atoms, 6 bands, 620 irreducible k-points): 14 s on 4 vCPUs (AMD EPYC).", "Together these used 25 vCPU-minutes."]}}